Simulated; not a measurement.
{"formula": "CaCoZn3", "space_group": "Cmcm", "property": "relaxed structure and formation energy", "method": {"name": "r²SCAN", "program": "dft", "known_error": "On magnetic metals in our tests, it missed measured formation enthalpies by 0.08 eV per atom and volumes by 2% on average. Its competing phases and elements may have used any of our builds. Put on one zero, their energies agreed within 0.13 meV per atom in nine of ten, but about one magnetic run in fifty ended in another state."}, "notes": ["A learned potential took the relaxation's first steps, and DFT finished it. No distortion of lower symmetry was looked for, except any that an order of spins or orbitals brings, so the crystal may be unstable against one.", "The hull is built from a list of measured and predicted phases of these elements, in the same method. Most of those were relaxed by a learned potential and then loosely by DFT, which in a few left the potential's cell as it was.", "In our tests the cohesive energies of 22 transition metals missed by 0.4 eV per atom on average, and a compound carries its elements' errors in proportion.", "The states at the Fermi level are averaged over about 0.1 eV.", "A label such as Zn1 counts that element's sites, in the structure's order.", "Our list of phases has no other structure of this formula, so none was compared.", "r²SCAN puts the magnetic metals Cr, Fe and Co too low in energy beside many of their compounds, so one that has been made can seem unstable, most of all where that element is among its competing phases. In our tests, the formation energies of CoSb, Co₂P, Zr₂Co, HfCo₂, FeGe, FeSi and Cr₃Si lay about 0.1 to 0.2 eV per atom above measured ones, but those of Pt's alloys with Cr or Fe (CrPt₃, FePt, FePt₃ and Fe₃Pt) lay about as far below.", "r²SCAN can give a metal moments that are too large, or that the real one lacks, and can choose the wrong order."], "caution": "Some of these results are doubtful; see the notes after them.", "values": {"formation_energy_eV_per_atom": -0.15, "energy_above_hull_meV_per_atom": 82, "cohesive_energy_eV_per_atom": 2.4, "band_gap_eV": 0.0, "states_at_fermi_level_per_eV_per_atom": 0.35, "unenhanced_sommerfeld_coefficient_mJ_per_K2_per_mol_of_atoms": 0.83, "density_g_per_cm3": 5.78, "volume_Å3_per_atom": 16.95, "magnetic_order": "antiferromagnetic", "kind_of_order_is_decided_in_this_method": false, "net_moment_μB_per_formula_unit": 0.0, "dimensions_of_bonding": 3, "is_polar": false, "nearest_neighbours_Å": {"Co–Co": 2.45, "Co–Zn": 2.47, "Ca–Zn": 2.99}, "neighbours": {"Ca": "12 Zn at 2.99 to 3.41 Å, 4 Co at 3.45 Å and 2 Ca at 3.52 Å", "Co": "2 Co at 2.45 Å, 6 Zn (4 at 2.47 and 2 at 2.52 Å) and 4 Ca at 3.45 Å [distorted icosahedron]", "Zn1": "2 Co at 2.52 Å, 6 Zn (2 at 2.55 and 4 at 2.83 Å) and 4 Ca (2 at 3.11 and 2 at 3.41 Å)", "Zn2": "2 Co at 2.47 Å, 4 Zn (1 at 2.55, 1 at 2.63 and 2 at 2.83 Å) and 4 Ca (2 at 2.99, 1 at 3.16 and 1 at 3.38 Å) [1 more Zn at 3.30 Å]"}, "lowest_mixture_of_other_formulas": [{"formula": "CaZn2", "space_group": "Imma", "share_of_atoms": 0.4, "formation_energy_eV_per_atom": -0.318, "structure_is_from": "the Materials Project"}, {"formula": "CaZn5", "space_group": "P6/mmm", "share_of_atoms": 0.4, "formation_energy_eV_per_atom": -0.263, "structure_is_from": "the Materials Project"}, {"formula": "Co", "share_of_atoms": 0.2}], "energy_above_that_mixture_meV_per_atom": 82}, "structure": {"cell": {"a": 5.924, "b": 11.663, "c": 4.907}, "sites": [["Ca", "4c", 0, 0.3916, 0.25], ["Co", "4a", 0, 0, 0], ["Zn", "4c", 0, 0.8115, 0.25], ["Zn", "8g", 0.2218, 0.1448, 0.25]], "relaxed_in": "r²SCAN", "before_relaxation": {"source": "a calculated one from the Alexandria database", "space_group": "Cmcm", "cell": {"a": 5.878, "b": 11.8, "c": 5.016}, "sites": [["Ca", "4c", 0, 0.3944, 0.25], ["Co", "4a", 0, 0, 0], ["Zn", "4c", 0, 0.8126, 0.25], ["Zn", "8g", 0.2252, 0.1428, 0.25]]}}, "notes_on_the_results": {"notes": ["The formation energy is relative to fcc Ca, ferromagnetic fcc Co (lower in r²SCAN than its usual form) and hcp Zn.", "The magnetic order is undecided, since the lowest states are too close to rank with confidence."]}, "run_times": {"relaxation_and_ground_state": ["The learned potential PET-OMat, first guess at the structure, which DFT may not use (10 atoms): 11 s on 4 vCPUs (AMD EPYC).", "r²SCAN single point, 6 runs (10 atoms): from 11 s (48 k-points, spin-polarised) to 22 s (252 k-points, spin-polarised, light settings) on 4 vCPUs (AMD EPYC), summing to 1.8 min.", "r²SCAN single point, 12 runs (spin-polarised): from 10 s (10 atoms, 200 k-points, light settings) to 43 s (40 atoms, 84 k-points, light settings) on 16 vCPUs (AMD EPYC), summing to 3.9 min.", "r²SCAN relaxation, 3 runs (spin-polarised): from 18 s (10 atoms, 240 k-points, 5 steps) to 31 s (20 atoms, 120 k-points, 6 steps) on 16 vCPUs (AMD EPYC), summing to 80 s.", "r²SCAN single point with band energies (20 atoms, 252 k-points, bands at 133 k-points, spin-polarised): 65 s on 16 vCPUs (AMD EPYC).", "Together these used 1.8 vCPU-hours."]}}